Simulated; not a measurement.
{"formula": "Rb4NaMn3Br12", "space_group": "Im-3m", "property": "electric field gradients and quadrupole couplings", "method": {"name": "r²SCAN+U+rVV10 (U = 1.7 eV on Mn)", "program": "dft", "known_error": "In our tests on 74 crystals, none a known magnet or with a U, 83 quadrupole couplings lay typically 10% from the measured ones, but small ones can be far off, and in four salts with nearly degenerate d orbitals Fe's Mössbauer splittings were mostly 1.6 to 3 times too large."}, "notes": ["The gradients are for atoms at rest. Vzz is the tensor's principal value of largest size. A coupling is the size of eQVzz/h, for the isotope's tabulated quadrupole moment Q (Stone, IAEA, INDC(NDS)-0833, 2021). A site's number counts its element's sites in the structure's order.", "The gradients are those of the magnetic state, whose order, uneven filling of the orbitals or slight distortion can give a site a gradient or an asymmetry that the structure's symmetry forbids. Where it makes a site's atoms differ, the largest is given. An NQR line leaves out the hyperfine field of that order, which would split it.", "The remaining notes are on the crystal's structure and ground state.", "r²SCAN+U+rVV10 can choose the wrong magnetic order, or give one to a crystal that really has none."], "caution": "Some of these results are doubtful; see the notes after them.", "structure": {"cell": {"a": 10.686}, "sites": [["Rb", "8c", 0.25, 0.25, 0.25], ["Na", "2a", 0, 0, 0], ["Mn", "6b", 0, 0.5, 0.5], ["Br", "12d", 0.25, 0, 0.5], ["Br", "12e", 0.2624, 0, 0]], "relaxed_in": "r²SCAN+U+rVV10 (U = 1.7 eV on Mn)", "starting_structure": "a calculated one from the Alexandria database"}, "values": {"sites": {"Rb": {"Vzz_1e21_V_per_m2": -0.14, "asymmetry": 0.0, "isotope": "87Rb", "quadrupole_coupling_size_MHz": 0.467, "highest_NQR_line_MHz": 0.233}, "Na": {"Vzz_1e21_V_per_m2": 0.0}, "Mn": {"Vzz_1e21_V_per_m2": -3.55, "asymmetry": 0.0, "isotope": "55Mn", "quadrupole_coupling_size_MHz": 28.4, "highest_NQR_line_MHz": 8.51}, "Br1": {"Vzz_1e21_V_per_m2": 28.0, "asymmetry": 0.0, "Vzz_axis": "along ⟨100⟩ (towards a neighbouring Mn)", "isotope": "79Br", "quadrupole_coupling_size_MHz": 209, "highest_NQR_line_MHz": 104}, "Br2": {"Vzz_1e21_V_per_m2": 21.1, "asymmetry": 0.0, "Vzz_axis": "along ⟨100⟩ (along its bonds to Mn and Na)", "isotope": "79Br", "quadrupole_coupling_size_MHz": 157, "highest_NQR_line_MHz": 78.6}}}, "ground_state": {"method": "r²SCAN+U+rVV10", "program": "dft", "energy_above_hull_meV_per_atom": 27, "magnetic_order": "ferromagnetic"}, "notes_on_the_results": {"notes": ["By Löwdin's projections, Br1's p orbital along the axis of Vzz holds 1.74 electrons, and the two across it 1.95 each on average; Br2's p orbital along the axis of Vzz holds 1.76 electrons, and the two across it 1.94 each on average. These counts move charge from anions to cations, so they compare only between sites with like neighbours, and to about 0.03 electron. In our tests such counts followed large changes of a gradient, but not always those of about 10%.", "At Rb and Mn, a coarser mesh of k-points may change the gradient by up to a quarter, or by 0.04 × 10²¹ V/m² where it is small.", "The remaining notes are on the crystal's structure and ground state.", "The electrons with a U may settle in several states, and this is the lowest that a search found in this cell.", "The ground state's Fermi level lies about 0.2 eV below a gap of about 3.0 eV, with 1 hole between them for every 20 atoms. A functional without exact exchange, or a high symmetry, can spread out a carrier that the real crystal traps.", "The crystal comes out as a metal with its U, which suits insulators: a U favours moments, and an order of charges or orbitals that would open a gap can be missed."]}, "run_times": {"this_property": ["r²SCAN+U+rVV10 single point with electric field gradients, 2 runs (20 atoms, spin-polarised): 24 s (6×6×6 k-mesh) and 68 s (7×7×7 k-mesh) on 16 vCPUs.", "r²SCAN+U+rVV10 single point (20 atoms, 256 k-points, spin-polarised): 58 s on 16 vCPUs (AMD EPYC).", "Together these used 40 vCPU-minutes."]}}